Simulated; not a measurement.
{"formula": "VCo2Ir", "space_group": "P4/mmm", "property": "plasma frequency and Fermi velocity", "method": {"name": "r²SCAN", "program": "The DFT code and BoltzTraP2 26.3.1", "known_error": "In our tests on 28 metals, its plasma frequencies missed the measured ones by 13% in the median and were mostly too high, most of all in the magnets Fe and FeSn, at 1.7 and 2.6 times the measured."}, "notes": ["BoltzTraP2 interpolated the bands from 364 irreducible k-points. The sums over the Fermi surface are at 300 K, without spin–orbit coupling. The plasma frequency is Drude's, unscreened. All electrons are taken to have one mean free path λ, which isn't calculated. Correlations that make electrons heavier are left out.", "These are the figures of the magnetic order that is given, and can change much with that order.", "The remaining notes are on the crystal's structure and ground state.", "r²SCAN puts the magnetic metals Cr, Fe and Co too low in energy beside many of their compounds, so one that has been made can seem unstable, most of all where that element is among its competing phases.", "r²SCAN can give a metal moments that are too large, or that the real one lacks, and can choose the wrong order."], "structure": {"cell": {"a": 3.624, "c": 3.666}, "sites": [["V", "1a", 0, 0, 0], ["Co", "2e", 0, 0.5, 0.5], ["Ir", "1c", 0.5, 0.5, 0]], "relaxed_in": "r²SCAN", "starting_structure": "a calculated one from the Alexandria database"}, "values": {"plasma_frequency_eV": 4.41, "rms_fermi_velocity_1e5_m_per_s": 3.8, "resistivity_times_mean_free_path_1e-16_ohm_m2": 10.5, "lowest_plasma_frequency_eV": 4.32, "highest_plasma_frequency_eV": 4.59, "resistivity_times_mean_free_path_along_best_axis_1e-16_ohm_m2": 10.2, "resistivity_times_mean_free_path_along_worst_axis_1e-16_ohm_m2": 10.7, "spin_polarisation_of_current_percent": -39}, "ground_state": {"method": "r²SCAN", "program": "dft", "energy_above_hull_meV_per_atom": 79, "magnetic_order": "ferrimagnetic"}, "notes_on_the_results": {"notes": ["The plasma frequency is 4.32 eV in the ab plane and 4.59 along c, with a root mean square of 4.41.", "The resistivity times λ is 10.7 × 10⁻¹⁶ Ω m² in the ab plane and 10.2 along c, with a harmonic mean of 10.5.", "The mean plasma frequency is 2.43 eV for the majority spin and 3.68 eV for the minority spin, which add in squares. In these sums the two spins have 0.09 and 0.53 states per eV and atom, with root-mean-square velocities of 5.59 and 3.43 × 10⁵ m/s. With one relaxation time, the current's spin polarisation is 39%, in favour of the minority spin."]}, "run_times": {"this_property": ["r²SCAN single point with band energies (4 atoms, 4,312 k-points, bands at 150 k-points, spin-polarised): 23 s on 4 vCPUs (AMD EPYC).", "r²SCAN single point with band energies, 2 runs (4 atoms, 4,312 k-points, spin-polarised): 12 s (bands at 320 k-points) and 13 s (bands at 364 k-points) on 16 vCPUs (AMD EPYC).", "BoltzTraP2, band interpolation and Boltzmann transport, 2 runs (4 atoms, 14 bands): 12 s (150 irreducible k-points) and 14 s (364 irreducible k-points) on 4 vCPUs (AMD EPYC).", "Together these used 9.9 vCPU-minutes."]}}